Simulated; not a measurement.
{"formula": "Na3Ce2AcS6", "space_group": "C2/m", "property": "refractive index and optical absorption", "method": {"name": "r²SCAN+rVV10 by independent particles, moved to HSE06's gap, without excitons, local fields, phonons or spin–orbit coupling", "program": "dft", "known_error": "We have no test on magnets, and in our tests on 54 other crystals with direct gaps over 1.2 eV, it missed the refractive index measured below the gap by 3% on average."}, "notes": ["Spin–orbit coupling, which is left out, splits a partly filled f shell, and may change the gap and this spectrum markedly.", "The onsets share the error of HSE06's gap. We have no test on such magnets, and in our tests on 44 magnetic insulators of 3d metals HSE06 missed the measured gap by 0.7 eV on average.", "Coordinates of k are in the reciprocal axes of the conventional cell.", "The remaining notes are on the crystal's structure and ground state.", "r²SCAN leaves the 4f electron of trivalent Ce at the Fermi level, which can make an insulator a metal. A partly filled 4f shell has several states in r²SCAN, and a calculation can end in one that is up to 0.1 eV per atom above the lowest.", "r²SCAN+rVV10 can choose the wrong magnetic order, or give one to a crystal that really has none."], "caution": "Some of these results are doubtful; see the notes after them.", "structure": {"cell": {"a": 7.305, "b": 12.659, "c": 7.005, "beta": 110.35}, "sites": [["Na", "2a", 0, 0, 0], ["Na", "4g", 0, 0.332, 0], ["Ce", "4h", 0, 0.1666, 0.5], ["Ac", "2d", 0, 0.5, 0.5], ["S", "4i", 0.2368, 0, 0.7417], ["S", "8j", 0.2485, 0.1719, 0.2611]], "relaxed_in": "r²SCAN+rVV10", "starting_structure": "a calculated one from the Alexandria database"}, "values": {"refractive_index_at_long_wavelengths": 2.06, "electronic_permittivity": 4.24, "refractive_index_at_589_nm": 2.12, "refractive_index_at_589_nm_by_polarisation": {"perpendicular to the ab plane": 2.04, "along b": 2.15, "along a": 2.16}, "birefringence_at_long_wavelengths": 0.102, "birefringence_at_589_nm": 0.116, "abbe_number": 24, "onset_of_direct_absorption_at_1_per_μm_eV": 3.11, "onset_above_band_gap_eV": 0.05, "onset_of_direct_absorption_at_10_per_μm_eV": 5.34, "direct_absorption_at_589_nm_per_μm": 0, "efficiency_of_an_ideal_solar_cell_0.5_μm_thick_by_direct_absorption_percent": 2.8}, "ground_state": {"method": "r²SCAN+rVV10", "program": "dft", "energy_above_hull_meV_per_atom": 6, "magnetic_order": "antiferromagnetic", "kind_of_order_is_decided_in_this_method": false}, "notes_on_the_results": {"notes": ["Every transition is moved up by 2.10 eV, which makes the least direct gap 3.06 eV, as in HSE06. That is also its band gap.", "The transition across r²SCAN+rVV10's least direct gap, at the zone-boundary point k = (0, 1, 0), is weak: its Kane energy 2|p|²/m is 0.02 eV, as a mean over polarisations. The first transition at that point whose mean Kane energy is 1 eV or more lies 2.42 eV higher.", "The polarisations' onsets lie close together: their spread, from where one reaches 1 per μm to where all do, is 0.05 eV.", "Up to 10 eV, the mean ε₂, smoothed by 0.1 eV, has peaks of 0.30 at 3.2 eV, 5.6 at 6.2 eV and 7.6 at 9.0 eV.", "Sunlight (AM1.5G) offers 1.5 mA/cm² above the band gap of 3.06 eV, of which a film 500 nm thick on a mirror, with no reflection at its front, absorbs 1.1. With only the radiative loss of a perfect absorber with that gap, a film's efficiency would be 2.8%. That is as uncertain as the absorption near the edge.", "The shift exceeds the gap that it corrects, so the strength of the absorption near the edge is uncertain. Where that absorption is strong, the index is uncertain too, even at long wavelengths. In a magnet one shift for all transitions is crude, and those within an ion's own shell, which colour many such crystals, are missing. r²SCAN+rVV10 misplaces the f levels of Ce, so the transitions from or to them are unreliable.", "The remaining notes are on the crystal's structure and ground state.", "The magnetic order is undecided, since the lowest states are too close to rank with confidence.", "The gap depends on the order: in r²SCAN+rVV10 and on the same k-points, another state, with a net moment of 2.0 μB per formula unit, has a gap that is 0.11 eV narrower.", "Beside the open 4f shell of trivalent Ce, the gap in r²SCAN+rVV10 usually opens at the 4f levels, and one of this size was typically a third of HSE06's in our tests."]}, "run_times": {"this_property": ["HSE06 single point with band energies (12 atoms, 3×3×3 k-mesh, bands at 7 k-points, spin-polarised): 6.9 min on 32 vCPUs (AMD EPYC).", "r²SCAN+rVV10 single point with independent-particle optics, 2 runs (12 atoms, 135 k-points, spin-polarised): 1.7 min (1 k-point for the optics, 55 empty bands) and 15 min (92 empty bands, k·p interpolation between the k-points) on 16 vCPUs (Intel Xeon).", "Together these used 8.0 vCPU-hours."]}}